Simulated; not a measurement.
{"formula": "Ce2US6", "space_group": "Immm", "property": "effective masses", "method": {"name": "r²SCAN without spin–orbit coupling or phonons, as the bare bands' conductivity masses, averaged over each edge's carriers at 300 K", "program": "The DFT code and BoltzTraP2 26.3.1"}, "notes": ["A carrier's mass is the harmonic mean over directions.", "The distance to the next band is the least at one k-point, among the states within 0.1 eV of the edge.", "The masses are averaged over magnetic domains.", "The moments are held in their order, which a real crystal may have lost at 300 K. Another order, even of nearly the same energy, can halve or double a heavy mass.", "In reality an actinide's 5f bands are much changed by spin–orbit coupling and by correlation, which are left out, so the figures for any edge that is made of them are only a rough guide.", "The remaining notes are on the crystal's structure and ground state.", "r²SCAN leaves the 4f electron of trivalent Ce at the Fermi level, which can make an insulator a metal. A partly filled 4f shell has several states in r²SCAN, and a calculation can end in one that is up to 0.1 eV per atom above the lowest.", "A partly filled 5f shell has several states in r²SCAN, and a calculation can end in one that is up to 0.1 eV per atom above the lowest, with another gap and another ranking of the magnetic orders.", "The ground state's moments on uranium are the spins alone, without the orbital moments that spin–orbit coupling brings. The real moments on uranium, and their order, may be quite different, or they may vanish.", "r²SCAN puts the filled 5f levels of uranium too high and the empty ones too low, so the real gap may be much wider than r²SCAN's.", "r²SCAN can choose the wrong magnetic order, or give one to a crystal that really has none."], "caution": "Some of these results are doubtful; see the notes after them.", "structure": {"cell": {"a": 4.69, "b": 6.535, "c": 13.709}, "sites": [["Ce", "4i", 0, 0, 0.3348], ["U", "2a", 0, 0, 0], ["S", "4h", 0, 0.2568, 0.5], ["S", "8l", 0, 0.2492, 0.1641]], "relaxed_in": "r²SCAN", "starting_structure": "a calculated one from the Alexandria database"}, "values": {"electron_mass_mₑ": 15, "electron_masses_by_direction_mₑ": {"along c": 10, "along a": 18, "along b": 22}, "electron_density_of_states_mass_mₑ": 14, "effective_density_of_conduction_states_at_300_K_per_cm3": 1.3e+21, "distance_to_the_next_conduction_band_of_its_spin_eV": 0.0, "hole_mass_mₑ": 15, "hole_masses_by_direction_mₑ": {"along b": 12, "along c": 17, "along a": 17}, "hole_density_of_states_mass_mₑ": 11, "effective_density_of_valence_states_at_300_K_per_cm3": 9.8e+20, "distance_to_the_next_valence_band_of_its_spin_eV": 0.02}, "ground_state": {"method": "r²SCAN", "program": "dft", "energy_above_hull_meV_per_atom": 41, "magnetic_order": "antiferromagnetic"}, "notes_on_the_results": {"notes": ["The gap of these bands, 0.29 eV, is well under HSE06's, 1.30, so their edges may be other states than the real ones, or have other shapes.", "The conduction band may be cerium's 4f, which r²SCAN misplaces.", "The magnetic cell is twice as large as the crystal's primitive cell. That folds the bands, so the next band can be the same one, brought from another wavevector.", "The remaining notes are on the crystal's structure and ground state.", "Relaxing the crystal in its magnetic order failed or led to another order, so its structure is not its own minimum.", "Its Ce comes out tetravalent, with no moment, which is doubtful in a compound without N, O, F or Cl: in our tests Ce was trivalent in all 30 such compounds that had a gap and a measured structure, though most of their formulas ask for that. So the real crystal, if it exists, may have moments on Ce, and then a narrower gap or none, whatever the method's usual error."], "on_the_method": {"known_error": "We have no test on magnets or on bands as narrow as its electrons' and holes', whose masses depend strongly on the functional, and whose real carriers often hop as small polarons."}}, "run_times": {"this_property": ["r²SCAN single point with band energies, 6 runs (18 atoms, 96 k-points, spin-polarised): from 29 s (bands at 2 k-points) to 2.3 min (bands at 320 k-points) on 16 vCPUs (AMD EPYC), summing to 6.4 min.", "BoltzTraP2, band interpolation and Boltzmann transport (18 atoms, 54 bands, 304 irreducible k-points): 19 s on 4 vCPUs (AMD EPYC).", "Together these used 1.7 vCPU-hours."]}}